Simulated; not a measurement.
{"formula": "K2Mn(SO4)2·2H2O", "space_group": "P-1", "property": "infrared spectrum", "method": {"name": "r²SCAN+U (U = 1.7 eV on Mn), from the harmonic vibrations at Γ and the Born charges, with those charges from Berry phases, and with the electronic permittivity in HSE06", "program": "dft", "known_error": "In our tests of r²SCAN on 200 measured infrared and Raman lines of 41 crystals, half of the frequencies were within 1.6% and nine in ten within 7%, soft ones worst, but no intensity was compared with a measurement; none of those tests was on a magnet."}, "notes": ["In our tests HSE06's electronic permittivity was 5% below the measured one in MnO, and 7 to 25% below PBEsol+U's in four oxides.", "By symmetry, the optical modes are 57Ag, seen in Raman spectra alone; and 54Au, seen in infrared spectra alone.", "Only a few kinds of bond are examined in naming a mode's motion, so it may also stretch others.", "The lines are at their harmonic, transverse frequencies. Stability away from Γ wasn't calculated. Intensities are areas, averaged over directions and for a mole of the formula as it's written. A relative one has the largest as 100, and is null where symmetry forbids the line. Only the main shares of the kinetic energy are given.", "Harmonic stretches of bonds to H lie several per cent above the real ones.", "The remaining notes are on the crystal's structure and ground state.", "In our tests on oxides of divalent Mn or Ni, the gap in r²SCAN with a U was mostly too narrow, by up to 1.8 eV.", "r²SCAN+U can choose the wrong magnetic order, or give one to a crystal that really has none."], "caution": "Some of these results are doubtful; see the notes after them.", "structure": {"cell": {"a": 6.543, "b": 7.312, "c": 10.693, "alpha": 72.76, "beta": 74.07, "gamma": 69.93}, "sites": [["K", "2i", 0.2102, 0.249, 0.0994], ["K", "2i", 0.2635, 0.733, 0.43], ["Mn", "2i", 0.2465, 0.0321, 0.7496], ["H", "2i", 0.1616, 0.4315, 0.7173], ["H", "2i", 0.2638, 0.6563, 0.8612], ["H", "2i", 0.3694, 0.6769, 0.7082], ["H", "2i", 0.3659, 0.3355, 0.7923], ["S", "2i", 0.2559, 0.7748, 0.075], ["S", "2i", 0.2679, 0.2274, 0.4138], ["O", "2i", 0.0746, 0.3693, 0.36], ["O", "2i", 0.1113, 0.8752, 0.1846], ["O", "2i", 0.142, 0.6585, 0.0417], ["O", "2i", 0.1903, 0.1068, 0.5468], ["O", "2i", 0.235, 0.7271, 0.7721], ["O", "2i", 0.2931, 0.3187, 0.729], ["O", "2i", 0.3087, 0.9327, 0.9558], ["O", "2i", 0.3929, 0.087, 0.323], ["O", "2i", 0.4165, 0.3324, 0.4255], ["O", "2i", 0.4646, 0.6446, 0.1184]], "relaxed_in": "r²SCAN+U (U = 1.7 eV on Mn)", "starting_structure": "a measured one from the Crystallography Open Database"}, "values": {"infrared_active_lines": 54, "strongest_line_cm-1": 1053, "its_intensity_km_per_mol": 1608, "total_intensity_km_per_mol": 13253, "highest_polar_longitudinal_frequency_cm-1": 3626, "lines": [{"frequency_cm-1": 63, "symmetry": "Ag", "relative_intensity": null, "raman_active": true, "kinetic_energy": "O 49%, K 40%"}, {"frequency_cm-1": 67, "symmetry": "Au", "relative_intensity": 0, "raman_active": false, "kinetic_energy": "O 42%, K 36%, S 21%", "motion": "shifts SO₄ groups"}, {"frequency_cm-1": 69, "symmetry": "Ag", "relative_intensity": null, "raman_active": true, "kinetic_energy": "O 44%, K 31%"}, {"frequency_cm-1": 74, "symmetry": "Ag", "relative_intensity": null, "raman_active": true, "kinetic_energy": "O 45%, K 35%, S 17%"}, {"frequency_cm-1": 83, "symmetry": "Ag", "relative_intensity": null, "raman_active": true, "kinetic_energy": "O 39%, K 39%"}, {"frequency_cm-1": 91, "symmetry": "Ag", "relative_intensity": null, "raman_active": true, "kinetic_energy": "O 64%, S 17%"}, {"frequency_cm-1": 92, "symmetry": "Au", "relative_intensity": 1, "raman_active": false, "kinetic_energy": "K 50%, O 30%"}, {"frequency_cm-1": 95, "symmetry": "Au", "relative_intensity": 0, "raman_active": false, "kinetic_energy": "O 52%, K 36%"}, {"frequency_cm-1": 101, "symmetry": "Ag", "relative_intensity": null, "raman_active": true, "kinetic_energy": "O 44%, K 35%"}, {"frequency_cm-1": 103, "symmetry": "Ag", "relative_intensity": null, "raman_active": true, "kinetic_energy": "O 39%, Mn 30%, K 22%"}, {"frequency_cm-1": 105, "symmetry": "Au", "relative_intensity": 2, "raman_active": false, "kinetic_energy": "O 47%, K 41%"}, {"frequency_cm-1": 109, "symmetry": "Ag", "relative_intensity": null, "raman_active": true, "kinetic_energy": "O 38%, K 35%, Mn 16%"}, {"frequency_cm-1": 110, "symmetry": "Au", "relative_intensity": 1, "raman_active": false, "kinetic_energy": "O 45%, K 41%"}, {"frequency_cm-1": 114, "symmetry": "Ag", "relative_intensity": null, "raman_active": true, "kinetic_energy": "O 56%, Mn 17%"}, {"frequency_cm-1": 119, "symmetry": "Ag", "relative_intensity": null, "raman_active": true, "kinetic_energy": "O 50%, K 31%"}, {"frequency_cm-1": 119, "symmetry": "Au", "relative_intensity": 0, "raman_active": false, "kinetic_energy": "K 40%, O 39%, Mn 16%"}, {"frequency_cm-1": 125, "symmetry": "Ag", "relative_intensity": null, "raman_active": true, "kinetic_energy": "K 53%, O 34%"}, {"frequency_cm-1": 128, "symmetry": "Au", "relative_intensity": 1, "raman_active": false, "kinetic_energy": "K 46%, O 33%"}, {"frequency_cm-1": 130, "symmetry": "Au", "relative_intensity": 2, "raman_active": false, "kinetic_energy": "K 47%, O 38%"}, {"frequency_cm-1": 137, "symmetry": "Ag", "relative_intensity": null, "raman_active": true, "kinetic_energy": "O 46%, K 39%"}, {"frequency_cm-1": 138, "symmetry": "Au", "relative_intensity": 1, "raman_active": false, "kinetic_energy": "O 56%, K 25%"}, {"frequency_cm-1": 145, "symmetry": "Ag", "relative_intensity": null, "raman_active": true, "kinetic_energy": "K 53%, O 38%"}, {"frequency_cm-1": 151, "symmetry": "Au", "relative_intensity": 5, "raman_active": false, "kinetic_energy": "O 62%, K 26%"}, {"frequency_cm-1": 151, "symmetry": "Ag", "relative_intensity": null, "raman_active": true, "kinetic_energy": "O 52%, K 35%"}, {"frequency_cm-1": 152, "symmetry": "Au", "relative_intensity": 5, "raman_active": false, "kinetic_energy": "O 67%"}, {"frequency_cm-1": 154, "symmetry": "Ag", "relative_intensity": null, "raman_active": true, "kinetic_energy": "O 52%, K 26%, Mn 17%"}, {"frequency_cm-1": 157, "symmetry": "Au", "relative_intensity": 2, "raman_active": false, "kinetic_energy": "O 50%, K 41%"}, {"frequency_cm-1": 163, "symmetry": "Ag", "relative_intensity": null, "raman_active": true, "kinetic_energy": "O 65%, K 21%"}, {"frequency_cm-1": 163, "symmetry": "Au", "relative_intensity": 2, "raman_active": false, "kinetic_energy": "O 59%, K 26%"}, {"frequency_cm-1": 165, "symmetry": "Au", "relative_intensity": 5, "raman_active": false, "kinetic_energy": "O 57%, K 33%"}, {"frequency_cm-1": 168, "symmetry": "Ag", "relative_intensity": null, "raman_active": true, "kinetic_energy": "O 56%, K 27%"}, {"frequency_cm-1": 174, "symmetry": "Ag", "relative_intensity": null, "raman_active": true, "kinetic_energy": "O 63%"}, {"frequency_cm-1": 177, "symmetry": "Au", "relative_intensity": 0, "raman_active": false, "kinetic_energy": "O 80%"}, {"frequency_cm-1": 180, "symmetry": "Au", "relative_intensity": 6, "raman_active": false, "kinetic_energy": "O 64%"}, {"frequency_cm-1": 185, "symmetry": "Ag", "relative_intensity": null, "raman_active": true, "kinetic_energy": "O 78%"}, {"frequency_cm-1": 192, "symmetry": "Ag", "relative_intensity": null, "raman_active": true, "kinetic_energy": "O 77%"}, {"frequency_cm-1": 194, "symmetry": "Au", "relative_intensity": 2, "raman_active": false, "kinetic_energy": "O 78%", "motion": "shifts H₂O groups"}, {"frequency_cm-1": 201, "symmetry": "Au", "relative_intensity": 9, "raman_active": false, "kinetic_energy": "O 71%, Mn 16%"}, {"frequency_cm-1": 207, "symmetry": "Ag", "relative_intensity": null, "raman_active": true, "kinetic_energy": "O 75%"}, {"frequency_cm-1": 210, "symmetry": "Ag", "relative_intensity": null, "raman_active": true, "kinetic_energy": "O 61%, Mn 21%"}, {"frequency_cm-1": 218, "symmetry": "Au", "relative_intensity": 15, "raman_active": false, "kinetic_energy": "O 61%, Mn 32%", "motion": "stretches Mn–O"}, {"frequency_cm-1": 225, "symmetry": "Ag", "relative_intensity": null, "raman_active": true, "kinetic_energy": "O 62%, Mn 33%"}, {"frequency_cm-1": 226, "symmetry": "Au", "relative_intensity": 5, "raman_active": false, "kinetic_energy": "O 60%, Mn 33%"}, {"frequency_cm-1": 231, "symmetry": "Ag", "relative_intensity": null, "raman_active": true, "kinetic_energy": "O 80%"}, {"frequency_cm-1": 234, "symmetry": "Au", "relative_intensity": 2, "raman_active": false, "kinetic_energy": "O 78%"}, {"frequency_cm-1": 253, "symmetry": "Au", "relative_intensity": 7, "raman_active": false, "kinetic_energy": "O 77%, H 15%", "motion": "shifts H₂O groups"}, {"frequency_cm-1": 261, "symmetry": "Ag", "relative_intensity": null, "raman_active": true, "kinetic_energy": "O 71%", "motion": "shifts H₂O groups"}, {"frequency_cm-1": 323, "symmetry": "Ag", "relative_intensity": null, "raman_active": true, "kinetic_energy": "O 86%", "motion": "shifts H₂O groups"}, {"frequency_cm-1": 323, "symmetry": "Au", "relative_intensity": 2, "raman_active": false, "kinetic_energy": "O 88%", "motion": "shifts H₂O groups"}, {"frequency_cm-1": 363, "symmetry": "Au", "relative_intensity": 5, "raman_active": false, "kinetic_energy": "O 70%, Mn 23%", "motion": "shifts H₂O groups"}, {"frequency_cm-1": 366, "symmetry": "Ag", "relative_intensity": null, "raman_active": true, "kinetic_energy": "O 70%, Mn 22%", "motion": "shifts H₂O groups"}, {"frequency_cm-1": 431, "symmetry": "Ag", "relative_intensity": null, "raman_active": true, "kinetic_energy": "O 99%", "motion": "bends SO₄ groups"}, {"frequency_cm-1": 434, "symmetry": "Au", "relative_intensity": 0, "raman_active": false, "kinetic_energy": "O 95%", "motion": "bends SO₄ groups"}, {"frequency_cm-1": 437, "symmetry": "Ag", "relative_intensity": null, "raman_active": true, "kinetic_energy": "O 98%", "motion": "bends SO₄ groups"}, {"frequency_cm-1": 442, "symmetry": "Au", "relative_intensity": 0, "raman_active": false, "kinetic_energy": "O 99%", "motion": "bends SO₄ groups"}, {"frequency_cm-1": 456, "symmetry": "Ag", "relative_intensity": null, "raman_active": true, "kinetic_energy": "O 90%", "motion": "bends SO₄ groups"}, {"frequency_cm-1": 462, "symmetry": "Au", "relative_intensity": 7, "raman_active": false, "kinetic_energy": "O 91%", "motion": "bends SO₄ groups"}, {"frequency_cm-1": 465, "symmetry": "Ag", "relative_intensity": null, "raman_active": true, "kinetic_energy": "O 98%", "motion": "bends SO₄ groups"}, {"frequency_cm-1": 477, "symmetry": "Au", "relative_intensity": 0, "raman_active": false, "kinetic_energy": "O 98%", "motion": "bends SO₄ groups"}, {"frequency_cm-1": 504, "symmetry": "Ag", "relative_intensity": null, "raman_active": true, "kinetic_energy": "H 69%, O 27%", "motion": "turns H₂O groups"}, {"frequency_cm-1": 513, "symmetry": "Au", "relative_intensity": 11, "raman_active": false, "kinetic_energy": "H 71%, O 27%", "motion": "turns H₂O groups"}, {"frequency_cm-1": 575, "symmetry": "Au", "relative_intensity": 28, "raman_active": false, "kinetic_energy": "H 59%, O 31%", "motion": "turns H₂O groups"}, {"frequency_cm-1": 591, "symmetry": "Au", "relative_intensity": 5, "raman_active": false, "kinetic_energy": "O 76%, S 23%", "motion": "bends SO₄ groups"}, {"frequency_cm-1": 594, "symmetry": "Ag", "relative_intensity": null, "raman_active": true, "kinetic_energy": "H 45%, O 41%"}, {"frequency_cm-1": 594, "symmetry": "Au", "relative_intensity": 4, "raman_active": false, "kinetic_energy": "O 75%, S 24%", "motion": "bends SO₄ groups"}, {"frequency_cm-1": 606, "symmetry": "Ag", "relative_intensity": null, "raman_active": true, "kinetic_energy": "O 74%, S 19%", "motion": "bends SO₄ groups"}, {"frequency_cm-1": 608, "symmetry": "Ag", "relative_intensity": null, "raman_active": true, "kinetic_energy": "O 77%, S 21%", "motion": "bends SO₄ groups"}, {"frequency_cm-1": 609, "symmetry": "Au", "relative_intensity": 6, "raman_active": false, "kinetic_energy": "O 74%, S 20%", "motion": "bends SO₄ groups"}, {"frequency_cm-1": 610, "symmetry": "Ag", "relative_intensity": null, "raman_active": true, "kinetic_energy": "O 71%, S 21%", "motion": "bends SO₄ groups"}, {"frequency_cm-1": 613, "symmetry": "Au", "relative_intensity": 7, "raman_active": false, "kinetic_energy": "O 70%, S 21%", "motion": "bends SO₄ groups"}, {"frequency_cm-1": 617, "symmetry": "Au", "relative_intensity": 0, "raman_active": false, "kinetic_energy": "O 75%, S 19%", "motion": "bends SO₄ groups"}, {"frequency_cm-1": 617, "symmetry": "Ag", "relative_intensity": null, "raman_active": true, "kinetic_energy": "O 70%, S 16%", "motion": "bends SO₄ groups"}, {"frequency_cm-1": 618, "symmetry": "Ag", "relative_intensity": null, "raman_active": true, "kinetic_energy": "O 64%, S 18%, H 17%", "motion": "bends SO₄ groups"}, {"frequency_cm-1": 622, "symmetry": "Au", "relative_intensity": 7, "raman_active": false, "kinetic_energy": "O 64%, H 19%, S 16%", "motion": "bends SO₄ groups"}, {"frequency_cm-1": 623, "symmetry": "Ag", "relative_intensity": null, "raman_active": true, "kinetic_energy": "O 68%, S 18%", "motion": "bends SO₄ groups"}, {"frequency_cm-1": 690, "symmetry": "Au", "relative_intensity": 21, "raman_active": false, "kinetic_energy": "H 85%", "motion": "turns H₂O groups"}, {"frequency_cm-1": 693, "symmetry": "Ag", "relative_intensity": null, "raman_active": true, "kinetic_energy": "H 84%", "motion": "turns H₂O groups"}, {"frequency_cm-1": 797, "symmetry": "Ag", "relative_intensity": null, "raman_active": true, "kinetic_energy": "H 97%", "motion": "turns H₂O groups"}, {"frequency_cm-1": 798, "symmetry": "Au", "relative_intensity": 9, "raman_active": false, "kinetic_energy": "H 97%", "motion": "turns H₂O groups"}, {"frequency_cm-1": 856, "symmetry": "Ag", "relative_intensity": null, "raman_active": true, "kinetic_energy": "H 93%", "motion": "turns H₂O groups"}, {"frequency_cm-1": 862, "symmetry": "Au", "relative_intensity": 12, "raman_active": false, "kinetic_energy": "H 94%", "motion": "turns H₂O groups"}, {"frequency_cm-1": 943, "symmetry": "Au", "relative_intensity": 13, "raman_active": false, "kinetic_energy": "H 88%", "motion": "turns H₂O groups"}, {"frequency_cm-1": 949, "symmetry": "Ag", "relative_intensity": null, "raman_active": true, "kinetic_energy": "H 90%", "motion": "turns H₂O groups"}, {"frequency_cm-1": 977, "symmetry": "Au", "relative_intensity": 2, "raman_active": false, "kinetic_energy": "O 95%", "motion": "stretches S–O symmetrically"}, {"frequency_cm-1": 978, "symmetry": "Ag", "relative_intensity": null, "raman_active": true, "kinetic_energy": "O 96%", "motion": "stretches S–O symmetrically"}, {"frequency_cm-1": 979, "symmetry": "Au", "relative_intensity": 5, "raman_active": false, "kinetic_energy": "O 97%", "motion": "stretches S–O symmetrically"}, {"frequency_cm-1": 982, "symmetry": "Ag", "relative_intensity": null, "raman_active": true, "kinetic_energy": "O 98%", "motion": "stretches S–O symmetrically"}, {"frequency_cm-1": 1042, "symmetry": "Ag", "relative_intensity": null, "raman_active": true, "kinetic_energy": "O 53%, S 44%", "motion": "stretches S–O antisymmetrically"}, {"frequency_cm-1": 1053, "symmetry": "Au", "relative_intensity": 100, "raman_active": false, "kinetic_energy": "O 52%, S 44%", "motion": "stretches S–O antisymmetrically"}, {"frequency_cm-1": 1070, "symmetry": "Ag", "relative_intensity": null, "raman_active": true, "kinetic_energy": "O 54%, S 44%", "motion": "stretches S–O antisymmetrically"}, {"frequency_cm-1": 1091, "symmetry": "Au", "relative_intensity": 78, "raman_active": false, "kinetic_energy": "O 57%, S 42%", "motion": "stretches S–O antisymmetrically"}, {"frequency_cm-1": 1094, "symmetry": "Ag", "relative_intensity": null, "raman_active": true, "kinetic_energy": "O 56%, S 43%", "motion": "stretches S–O antisymmetrically"}, {"frequency_cm-1": 1097, "symmetry": "Au", "relative_intensity": 20, "raman_active": false, "kinetic_energy": "O 56%, S 43%", "motion": "stretches S–O antisymmetrically"}, {"frequency_cm-1": 1124, "symmetry": "Ag", "relative_intensity": null, "raman_active": true, "kinetic_energy": "O 55%, S 44%", "motion": "stretches S–O antisymmetrically"}, {"frequency_cm-1": 1131, "symmetry": "Au", "relative_intensity": 5, "raman_active": false, "kinetic_energy": "O 54%, S 44%", "motion": "stretches S–O antisymmetrically"}, {"frequency_cm-1": 1140, "symmetry": "Ag", "relative_intensity": null, "raman_active": true, "kinetic_energy": "O 53%, S 44%", "motion": "stretches S–O antisymmetrically"}, {"frequency_cm-1": 1163, "symmetry": "Au", "relative_intensity": 80, "raman_active": false, "kinetic_energy": "O 54%, S 45%", "motion": "stretches S–O antisymmetrically"}, {"frequency_cm-1": 1166, "symmetry": "Au", "relative_intensity": 11, "raman_active": false, "kinetic_energy": "O 55%, S 45%", "motion": "stretches S–O antisymmetrically"}, {"frequency_cm-1": 1171, "symmetry": "Ag", "relative_intensity": null, "raman_active": true, "kinetic_energy": "O 54%, S 44%", "motion": "stretches S–O antisymmetrically"}, {"frequency_cm-1": 1579, "symmetry": "Ag", "relative_intensity": null, "raman_active": true, "kinetic_energy": "H 92%", "motion": "bends H₂O groups"}, {"frequency_cm-1": 1582, "symmetry": "Au", "relative_intensity": 9, "raman_active": false, "kinetic_energy": "H 93%", "motion": "bends H₂O groups"}, {"frequency_cm-1": 1626, "symmetry": "Au", "relative_intensity": 2, "raman_active": false, "kinetic_energy": "H 94%", "motion": "bends H₂O groups"}, {"frequency_cm-1": 1627, "symmetry": "Ag", "relative_intensity": null, "raman_active": true, "kinetic_energy": "H 94%", "motion": "bends H₂O groups"}, {"frequency_cm-1": 3318, "symmetry": "Au", "relative_intensity": 81, "raman_active": false, "kinetic_energy": "H 94%", "motion": "stretches O–H"}, {"frequency_cm-1": 3321, "symmetry": "Ag", "relative_intensity": null, "raman_active": true, "kinetic_energy": "H 94%", "motion": "stretches O–H"}, {"frequency_cm-1": 3368, "symmetry": "Au", "relative_intensity": 97, "raman_active": false, "kinetic_energy": "H 94%", "motion": "stretches O–H"}, {"frequency_cm-1": 3371, "symmetry": "Ag", "relative_intensity": null, "raman_active": true, "kinetic_energy": "H 94%", "motion": "stretches O–H"}, {"frequency_cm-1": 3555, "symmetry": "Au", "relative_intensity": 49, "raman_active": false, "kinetic_energy": "H 94%", "motion": "stretches O–H"}, {"frequency_cm-1": 3557, "symmetry": "Ag", "relative_intensity": null, "raman_active": true, "kinetic_energy": "H 94%", "motion": "stretches O–H"}, {"frequency_cm-1": 3610, "symmetry": "Au", "relative_intensity": 70, "raman_active": false, "kinetic_energy": "H 94%", "motion": "stretches O–H"}, {"frequency_cm-1": 3610, "symmetry": "Ag", "relative_intensity": null, "raman_active": true, "kinetic_energy": "H 94%", "motion": "stretches O–H"}]}, "ground_state": {"method": "r²SCAN+U", "program": "dft", "energy_above_hull_meV_per_atom": 0, "magnetic_order": "antiferromagnetic"}, "notes_on_the_results": {"notes": ["The second strongest line, at 3368 cm⁻¹, is 97% as strong as the strongest, so a small error could make them change places.", "The Born charges, as means over directions and each element's atoms, are 1.21 for K, 2.39 for Mn, 0.62 for H, 3.43 for S and −1.42 for O. A line's dipole needn't follow from the mean Born charges, since their principal values run from 1.90 to 2.83 for Mn, from 0.28 to 1.36 for H and from −2.64 to −0.79 for O."]}, "run_times": {"this_property": ["r²SCAN+U finite-difference Γ-point phonons with their ground state (38 atoms, 24 k-points, spin-polarised): 35 min on 16 vCPUs (AMD EPYC).", "r²SCAN+U single point with Berry-phase polarisation, 115 runs (38 atoms, 48 k-points, spin-polarised): 19 to 97 s each on 16 vCPUs, summing to 57 min.", "HSE06 single point (38 atoms, 8 k-points, spin-polarised): 46 s on 16 vCPUs (AMD EPYC).", "HSE06 DFPT permittivity and Born charges with their ground state (38 atoms, 8 k-points, further k-points of its own for the field's response, spin-polarised): 12 min on 32 vCPUs (Intel Xeon).", "Together these used 31 vCPU-hours."]}}